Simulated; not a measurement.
{"formula": "HgCl2", "space_group": "Pnma", "property": "the gap in a hybrid that is tuned to an exact condition in this crystal", "method": {"name": "an optimally tuned hybrid, starting from the crystal as relaxed in r²SCAN+rVV10", "program": "Our DFT code; Quantum ESPRESSO 7.5 and the patched development version 8.0dev_s227 for the tuning; Wannier90 4.0.3", "run_in": "an optimally tuned hybrid with spin–orbit coupling", "in_general": "It is a PBE-based variant of Wing et al.'s hybrid (arXiv:2012.03278). Exact exchange has a share 1/ε∞ at long range. At short range it is tuned until removing an electron from a valence Wannier function costs its level's depth. Elements beyond Ni bring spin–orbit coupling. On 16 simple solids' measured cells, ours missed measured gaps by 0.13 eV on average, 0.4 at worst, allowing for omitted zero-point motion. Quantum ESPRESSO gives the energies, Wannier90 the function, pydefect the images' term and our DFT code the bands. Our own scripts find the share and the function's level and spread, and take spin–orbit coupling and off-mesh edges from a simpler hybrid.", "caveats": ["With r²SCAN's permittivity in place of a hybrid's, this version's gaps lay 0.1 eV under the published method's on average in 16 solids, and 0.3 eV under at most."]}, "notes": ["The crystal as relaxed in r²SCAN+rVV10 was calculated, with no atom moved, in a hybrid based on PBE whose share of exact exchange changes smoothly with the distance between electrons, from one value to another, and is half-way at 1.3 Å. That distance, set by a range parameter of 0.2 per bohr, is held fixed. Quantum ESPRESSO and Wannier90 tuned the share, and our DFT code gave the bands.", "The share at short range was tuned on a Wannier function of the topmost isolated valence bands (6 per formula unit), the one whose mean level was highest in a first trial. Its centre is at Cl, and its spread is 1.78 Å².", "None of the solids behind this hybrid's stated error has an element beyond Ba, so its error here may be larger."], "structure": {"cell": {"a": 12.642, "b": 5.863, "c": 4.269}, "sites": [["Hg", "4c", 0.1249, 0.25, 0.0462], ["Cl", "4c", 0.2676, 0.25, 0.3831], ["Cl", "4c", 0.4833, 0.25, 0.7941]], "relaxed_in": "r²SCAN+rVV10", "starting_structure": "a measured one from the Crystallography Open Database"}, "values": {"band_gap_by_the_optimally_tuned_hybrid_in_eV": 5.57, "excess_of_the_least_direct_gap_over_the_band_gap_by_the_optimally_tuned_hybrid_in_eV": 0, "tuned_share_of_exact_exchange_at_short_range_in_%": 40.3, "spread_of_the_Wannier_function_that_it's_tuned_on_in_Å²": 1.78}, "notes_on_the_results": {"notes": ["At long range the share is 27.3%, the inverse of the electronic permittivity, which by perturbation theory in r²SCAN is 3.66, the mean of the principal values 3.19, 3.68 and 4.11.", "In exact theory, taking an electron out of the highest filled level costs just that level's depth. A solid's bands are too spread out to show whether a hybrid obeys this, so it is asked of the function. In a cell of 48 atoms, with 0.52 eV added for the hole's periodic images, taking the electron out cost 0.24 eV more than the depth at a share of 31%, and 0.01 eV more than the depth at a share of 40%. A straight line through those gives the tuned share, 40.3%. An error of a tenth in the images' term would move that by 2.0 points.", "Band gap in the tuned hybrid, with spin–orbit coupling: 5.57 eV, direct, at Γ. Without the coupling the band gap is 5.58 eV. The change that the coupling makes was found on a coarser k-mesh."]}, "run_times": {"this_calculation": ["Our DFT code, r²SCAN DFPT permittivity and Born charges with their ground state (12 atoms, 32 k-points, 120-point k-mesh for the field's response in a reduced basis): 78 s on 16 vCPUs (AMD EPYC).", "pydefect, image-charge correction: 2 s on 4 vCPUs (Intel Xeon).", "Our DFT code, PBE-based global hybrid single point with band energies, 2 runs (12 atoms, bands at 8 k-points): 93 s (18 k-points) and 1.7 min (30 k-points) on 16 vCPUs.", "Our DFT code, range-separated hybrid single point, 2 runs (12 atoms): 38 s (18 k-points) and 67 s (30 k-points) on 16 vCPUs.", "Our DFT code, r²SCAN+SOC single point with band energies (12 atoms, 24 k-points, with a search for the band edges over many further k-points): 3.5 min on 16 vCPUs (Intel Xeon).", "Our DFT code, PBE-based global hybrid+SOC single point (12 atoms, 18 k-points): 12 min on 16 vCPUs (Intel Xeon)."]}}